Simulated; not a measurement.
{"formula": "Rb6AuBr3Cl2", "space_group": "C2/m", "property": "band gap", "method": {"name": "HSE06, without phonons or spin–orbit coupling, but for the values that name the coupling", "program": "dft"}, "notes": ["The change that spin–orbit coupling makes to the gap is from HSE06 made self-consistent with it.", "Coordinates of k are in the reciprocal axes of the conventional cell."], "values": {"band_gap_eV": 4.06, "gap_type": "indirect", "valence_top_at": "zone-boundary point k = (0.5, 0.5, −0.5)", "conduction_bottom_at": "zone-boundary point k = (0, 0, 0.5)", "least_direct_gap_eV": 4.1, "least_direct_gap_at": "zone-boundary point k = (0.5, 0.5, −0.5)", "band_gap_with_spin_orbit_eV": 4.02, "gap_type_with_spin_orbit": "direct, or nearly so", "least_direct_gap_with_spin_orbit_eV": 4.02}, "structure": {"cell": {"a": 20.789, "b": 4.762, "c": 9.562, "beta": 103.18}, "sites": [["Rb", "4i", 0.1679, 0, 0.0929], ["Rb", "4i", 0.1693, 0, 0.5768], ["Rb", "4i", 0.4961, 0, 0.7462], ["Au", "2a", 0, 0, 0], ["Br", "2c", 0, 0, 0.5], ["Br", "4i", 0.335, 0, 0.1676], ["Cl", "4i", 0.3322, 0, 0.6647]], "relaxed_in": "r²SCAN+rVV10", "starting_structure": "a calculated one from the Alexandria database"}, "ground_state": {"method": "r²SCAN+rVV10", "program": "dft", "energy_above_hull_meV_per_atom": 27, "band_gap_eV": 3.79, "band_gap_with_spin_orbit_eV": 3.71, "magnetic_order": "none"}, "notes_on_the_results": {"on_the_method": {"known_error": "In our tests on ten ionic halides to which it gave 4 to 6 eV, HSE06 was 1.1 to 2.6 eV narrower than the measured band gap."}}, "run_times": {"this_property": ["HSE06 single point with band energies, 2 runs (12 atoms): 11 s (10 k-points, bands at 3 k-points) and 22 s (15 k-points, bands at 8 k-points) on 16 vCPUs (Intel Xeon).", "HSE06+SOC single point with band energies (12 atoms, 10 k-points, bands at 3 k-points): 75 s on 16 vCPUs (Intel Xeon).", "Together these used 29 vCPU-minutes."]}}